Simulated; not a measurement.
{"formula": "Ni5Rh2Pd2", "space_group": "P-1", "property": "electric field gradients and quadrupole couplings", "method": {"name": "r²SCAN", "program": "our DFT code", "known_error": "In our tests on 74 crystals, none a known magnet or with a U, 83 quadrupole couplings lay typically 10% from the measured ones, but small ones can be far off, and in four salts with nearly degenerate d orbitals Fe's Mössbauer splittings were mostly 1.6 to 3 times too large."}, "notes": ["The gradients are for atoms at rest. Vzz is the tensor's principal value of largest size. A coupling is the size of eQVzz/h, for the isotope's tabulated quadrupole moment Q (Stone, IAEA, INDC(NDS)-0833, 2021). A site's number counts its element's sites in the structure's order.", "The gradient at Pd is what is left of large parts that cancel. In our repeats of gradients over 0.3 × 10²¹ V/m² that passed our other checks, our DFT code's and VASP's sizes differed by over a quarter at 3 of 36 sites of Pd and 12 of 55 of Pt.", "The gradients are those of the magnetic state, whose order, uneven filling of the orbitals or slight distortion can give a site a gradient or an asymmetry that the structure's symmetry forbids. Where it makes a site's atoms differ, the largest is given. An NQR line leaves out the hyperfine field of that order, which would split it.", "The remaining notes are on the crystal's structure and ground state.", "r²SCAN can give a metal moments that are too large, or that the real one lacks, and can choose the wrong order."], "caution": "Some of these results are doubtful; see the notes after them.", "values": {"sites": {"Ni1": {"Vzz_1e21_V_per_m2": -2.51, "asymmetry": 0.8, "Vzz_axis": "at 72° to its shortest bond (to Ni)", "isotope": "61Ni", "quadrupole_coupling_size_MHz": 9.84, "highest_NQR_line_MHz": 5.42}, "Ni2": {"Vzz_1e21_V_per_m2": 0.94, "asymmetry": 0.07, "Vzz_axis": "at 54° to its shortest bond (to Ni)", "isotope": "61Ni", "quadrupole_coupling_size_MHz": 3.67, "highest_NQR_line_MHz": 1.84}, "Ni3": {"Vzz_1e21_V_per_m2": 1.02, "asymmetry": 0.81, "Vzz_axis": "at 79° to its shortest bond (to Pd)", "isotope": "61Ni", "quadrupole_coupling_size_MHz": 4.0, "highest_NQR_line_MHz": 2.21}, "Rh": {"Vzz_1e21_V_per_m2": 0.55, "asymmetry": 0.76}, "Pd": {"Vzz_1e21_V_per_m2": 0.68, "asymmetry": 0.37, "isotope": "105Pd", "quadrupole_coupling_size_MHz": 10.9, "highest_NQR_line_MHz": 3.18}}}, "structure": {"cell": {"a": 4.484, "b": 4.502, "c": 5.854, "alpha": 75.14, "beta": 82.39, "gamma": 80.2}, "sites": [["Ni", "1a", 0, 0, 0], ["Ni", "2i", 0.1112, 0.557, 0.7867], ["Ni", "2i", 0.3364, 0.6624, 0.3304], ["Rh", "2i", 0.4374, 0.2272, 0.1043], ["Pd", "2i", 0.2146, 0.1256, 0.5613]], "relaxed_in": "r²SCAN", "starting_structure": "a calculated one from the Alexandria database"}, "ground_state": {"method": "r²SCAN", "program": "our DFT code", "energy_above_hull_meV_per_atom": 43, "magnetic_order": "ferromagnetic"}, "notes_on_the_results": {"notes": ["By Löwdin's projections, Ni1's d orbitals hold 8.74 electrons, and dxy + dx²−y² − (dxz + dyz)/2 − dz² is −0.06, with z along the axis of Vzz; Ni2's d orbitals hold 8.73 electrons, and dxy + dx²−y² − (dxz + dyz)/2 − dz² is +0.03, with z along the axis of Vzz; Ni3's d orbitals hold 8.74 electrons, and dxy + dx²−y² − (dxz + dyz)/2 − dz² is +0.01, with z along the axis of Vzz. These counts move charge from anions to cations, so they compare only between sites with like neighbours, and to about 0.03 electron. A positive imbalance makes Vzz more positive, but uneven p orbitals, which aren't counted, often outweigh it.", "The gradient at Ni1, Ni2 and Ni3 is less sure than the known error says. In our repeats of gradients over 0.3 × 10²¹ V/m² that passed our other checks, our DFT code's and VASP's sizes differed by over a quarter at 17 of 48 sites of Ni and 12 of 44 of Ir, against 4% of all others.", "At Rh and Pd, a coarser mesh of k-points may change the gradient by up to a quarter, or by 0.04 × 10²¹ V/m² where it is small.", "Where the asymmetry is near 1, Vzz's sign and axis say little.", "The remaining notes are on the crystal's structure and ground state.", "The ground state leaves out spin–orbit coupling, which is strong on Rh, and can change or remove the moments, and with them the order and any gap."]}, "run_times": {"this_property": ["Our DFT code, r²SCAN single point with electric field gradients, 2 runs (9 atoms, spin-polarised): 4.0 min (1,680 k-points) and 7.7 min (3,564 k-points) on 16 vCPUs (AMD EPYC).", "Our DFT code, r²SCAN single point (9 atoms, 847 k-points, spin-polarised): 2.9 min on 16 vCPUs (AMD EPYC).", "Together these used 3.9 vCPU-hours."]}}